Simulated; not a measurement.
{"step": "Al(CH3CH(CH2)CH3)3I* → Al(CH3CH(CH2)CH3)3* + I*", "abbreviations": {"CH3CH(CH2)CH3": "isobutyl, C4H9"}, "face": "Al₃Ti(110)", "about": "Part of a network of reactions for the thermal atomic layer deposition of Al3Ti on itself. The slab was cut from the crystal at rev-vdW-DF2's lattice (a = 3.833, c = 8.610 Å), and is 8.1 Å thick, with its lowest 57% of atoms held and Al outermost. In rev-vdW-DF2 it had the lowest surface energy of 23 endings of 9 low-index faces that aren't polar, each in its smallest cell, at chemical potentials midway between those of the film's equilibria with its two neighbouring solids. In rev-vdW-DF2's tests of this slab with Cl, CO and an adatom, a finer k-mesh than the energies' moved an energy of adsorption by up to 0.03 eV (1.9%), a wider cell (where the site was the same) by 0.007 eV (0.5%), and more held layers by 0.07 eV (4.5%), where the percentages are of those energies' mean size.", "method": "Plane-wave PAW DFT in our DFT code. rev-vdW-DF2 made the structures and vibrations, from starts that learned potentials proposed, and r²SCAN+rVV10, optB88-vdW and RPBE are single points on those structures. optB88-vdW is close kin to rev-vdW-DF2, so their agreement shows little, and RPBE has no dispersion, so it binds large fragments too weakly. A star marks what is adsorbed. Each fragment is alone in its cell on a clean face, where a film that grows is crowded and rough. Energies are electronic, with no zero-point energy unless they say so. The slab is Al88Ti24, with its lowest 64 atoms held, in a cell of 1.87 nm² by 30 Å, with a dipole correction. Its k-mesh is 2×2 shifted for structures and 2×2 shifted for energies, which are extrapolated from a Gaussian smearing of 0.2 eV. Each energy had a search for lower electronic states. rev-vdW-DF2's also tested for a magnet, and the other methods have spin only where it found one. Wavenumbers are with the slab held still, so by the reduced mass the stretch of a bond to one of its atoms is too low, by up to about half where that atom is much the lighter. Reactants and products are each at their lowest found, and apart, from runs that aren't among those timed here. For a metal complex that any cycle doses, a whole silane, H2, O2, O3 and N2O, that is only among the forms in which it lands from the gas. Atoms count as bonded within 1.22 times the sum of their covalent radii plus 0.1 Å, and hollows of different stacking aren't told apart.", "search": "The learned potential PET-MAD began 18 scans and 40 guesses with the bonds half made, and refined the lowest, which it also tried at 24 other places. Another learned potential climbed from 32 copies of the lowest tops. DFT tried 4 of the lowest paths, and a lower one may exist. Moves between sites and conformers are taken to be faster than the step. One calculator jumped between all these structures, which is the likely cause of any warning on its trajectory's energy.", "known_errors": ["Against 15 barriers of small molecules on Ru, Rh, Ir and NiAl, derived from measurements (three are those of functionals that match molecular beams, one of them RPBE), the mean absolute error was 0.41 eV (46% of the mean size) in rev-vdW-DF2, 0.50 (55%) in r²SCAN+rVV10, 0.35 (39%) in optB88-vdW and 0.16 (18%) in RPBE. On average rev-vdW-DF2 put the 7 from the gas 0.56 eV (77%) too low, the 5 splittings on the surface 0.29 eV (31%) too low and the 3 recombinations 0.28 eV (22%) too high. In rev-vdW-DF2, 29 differences between them of over 0.2 eV (0.87 on average) were 58% off, and 86% had the right sign. So rev-vdW-DF2 missed our pass mark (0.2 eV and 25%, with differences under 50% off and 85% right in sign). RPBE met it. Trends between faces are barely tested. No measured case had a halogen, a precursor or a large ligand, or was on Mo or a silicide.", "In all 26 whole reactions that were checked against tabulated enthalpies (of metal halides, carbonyls and RuO₄), all four methods put the way from the gaseous precursor to the film too far uphill, by a mean 1.6 to 1.9 eV a molecule (47% to 57% of the mean size). Their spread doesn't show this error, and how it's shared among the steps is unknown.", "A random 162 steps were searched again on PET-MAD alone, about three times as hard and from another seed. In rev-vdW-DF2 its top was over 0.1 eV lower (about 14% of a typical barrier) in 24, and that much higher in 11. Only 10 of the lower ones were converged saddles that lead to the products, and those were at most 0.5 eV lower.", "As a test of the program alone, VASP made r²SCAN+rVV10 single points on the same structures for 1099 steps of smaller fragments without spin. Its barriers differed from our DFT code's by a mean 0.004 eV (0.6% of their mean size), and by at most 0.03."], "outcome": "In DFT a rough band between a minimum of the reactants and one of the products showed no saddle above both, so the top is the highest minimum on it.", "top_above_the_reactants_eV": {"rev-vdW-DF2": 0.24, "r²SCAN+rVV10": 0.25, "optB88-vdW": 0.21, "RPBE": 0.15, "range": "0.10 eV, 47% of their mean size (0.04 eV without RPBE)"}, "reaction_energy_eV": {"rev-vdW-DF2": -0.12, "r²SCAN+rVV10": -0.19, "optB88-vdW": -0.02, "RPBE": 0.19, "range": "0.38 eV, 292% of their mean size (0.17 eV without RPBE)", "signs": "differ, but only by RPBE's"}, "rates": {"about": "By transition-state theory, at kT/h over the highest in free energy of the top and the two sides, with no tunnelling, diffusion or count of equivalent paths. Where two fragments meet, a constant is per site, and is to be multiplied by both coverages. The adsorbate's atoms vibrate harmonically on a rigid slab, with imaginary modes and those under 50 cm⁻¹ raised to that, which understates the entropy of what is loosely bound.", "°C": [200, 300, 400], "forward": {"rev-vdW-DF2_zero_point_change_to_the_top_eV": 0.01, "rev-vdW-DF2_prefactor_over_the_top_at_300_°C_per_s": "1.1e+14", "log10_rate_constant_per_s": {"rev-vdW-DF2": [11.2, 11.8, 12.2], "r²SCAN+rVV10": [11.1, 11.7, 12.1], "optB88-vdW": [11.5, 12.1, 12.4], "RPBE": [10.2, 10.7, 11.1], "range": [1.3, 1.4, 1.3], "range_without_RPBE": [0.4, 0.4, 0.3]}}, "backward": {"rev-vdW-DF2_zero_point_change_to_the_top_eV": -0.02, "rev-vdW-DF2_prefactor_over_the_top_at_300_°C_per_s": "3.0e+14", "log10_rate_constant_per_s": {"rev-vdW-DF2": [10.7, 11.4, 12.0], "r²SCAN+rVV10": [9.8, 10.7, 11.4], "optB88-vdW": [12.1, 12.6, 13.0], "RPBE": [13.0, 13.1, 13.1], "range": [3.2, 2.4, 1.7], "range_without_RPBE": [2.3, 1.9, 1.6]}}}, "in_rev-vdW-DF2": {"apart": {"Al(CH3CH(CH2)CH3)3I*": "I to 1 Al", "Al(CH3CH(CH2)CH3)3*": "Al to 2 Al; C to 1 Al", "I*": "I to 2 Al"}, "along_the_path": {"before": {"eV_against_the_top_on_the_structures_mesh": -0.17, "parting_Al1–I41_Å": 2.87, "bonded": "I to 1 Al"}, "top": {"eV_against_the_top_on_the_structures_mesh": 0.0, "parting_Al1–I41_Å": 4.79, "bonded": "I to 2 Al"}, "after": {"eV_against_the_top_on_the_structures_mesh": 0.0, "parting_Al1–I41_Å": 4.79, "bonded": "I to 2 Al"}}, "at_the_top": {"bonds_to_the_slab_Å": {"I41–Al(s)": [2.8, 2.81]}, "own_bonds_Å": {"Al1–C2": 1.99, "C2–C5": 1.54, "C5–C7": 1.53, "C5–C11": 1.53, "Al1–C15": 1.99, "C15–C18": 1.54, "C18–C20": 1.53, "C18–C24": 1.53, "Al1–C28": 1.98, "C28–C31": 1.54, "C31–C33": 1.53, "C31–C37": 1.53}, "bader_charge_e": -0.84, "bader_charges_e": {"Al1": 2.21, "C2": -0.68, "C5": 0.09, "C7": 0.01, "C11": 0.02, "C15": -0.68, "C18": 0.08, "C20": 0.02, "C24": 0.02, "C28": -0.69, "C31": 0.09, "C33": 0.02, "C37": 0.03, "I41": -0.7}, "work_function_eV": {"clean": 4.31, "with_it": 4.29}, "largest_move_of_a_slab_atom_Å": 0.07, "wavenumbers_cm-1": "11 16 25 33 35 40 46 51 54 59 62 63 77 84 91 99 101 123 154 199 213 230 241 249 261 267 274 317 335 346 362 365 370 399 448 479 521 556 606 636 662 693 785 792 812 890 891 894 930 936 937 939 940 947 988 990 995 1004 1012 1054 1143 1148 1155 1156 1158 1164 1182 1184 1187 1291 1294 1303 1306 1317 1321 1338 1338 1348 1355 1359 1361 1375 1380 1389 1416 1420 1426 1430 1431 1434 1437 1442 1445 1447 1448 1452 2838 2855 2872 2875 2889 2892 2893 2896 2906 2909 2912 2918 2921 2930 2931 2958 2962 2970 2976 2977 2985 2992 2994 2995 2996 2999 3004", "structure_Å": "Al1 0.00 0.00 4.51; C2 0.29 1.75 5.40; H3 -0.54 1.86 6.12; H4 1.20 1.65 6.03; C5 0.40 3.04 4.57; H6 0.44 3.91 5.26; C7 -0.83 3.22 3.67; H8 -0.79 4.18 3.13; H9 -0.88 2.42 2.92; H10 -1.76 3.20 4.25; C11 1.68 3.09 3.73; H12 1.70 2.27 3.00; H13 1.77 4.04 3.18; H14 2.58 2.98 4.36; C15 1.11 -0.71 3.02; H16 1.25 0.09 2.26; H17 0.49 -1.48 2.51; C18 2.48 -1.33 3.34; H19 2.93 -1.70 2.39; C20 2.33 -2.55 4.26; H21 1.91 -2.26 5.24; H22 1.66 -3.30 3.82; H23 3.31 -3.03 4.45; C24 3.46 -0.31 3.93; H25 3.10 0.07 4.90; H26 4.45 -0.76 4.08; H27 3.58 0.56 3.26; C28 -1.37 -1.17 5.33; H29 -1.04 -1.28 6.39; H30 -2.32 -0.61 5.41; C31 -1.64 -2.56 4.73; H32 -0.67 -3.04 4.52; C33 -2.40 -2.45 3.41; H34 -2.53 -3.43 2.93; H35 -1.87 -1.81 2.68; H36 -3.39 -2.01 3.56; C37 -2.40 -3.46 5.70; H38 -3.38 -3.03 5.95; H39 -2.57 -4.46 5.27; H40 -1.84 -3.59 6.64; I41 -4.18 1.13 2.46; Al(s) -3.01 0.36 0.04; Al(s) -5.22 2.11 0.04"}}, "notes": ["Whatever has over nine atoms other than H is in a wider cell than the rest. Each energy is taken against its own cell's clean slab.", "In RPBE the top lies below the reactants or the products, so the barrier is only the rise to the higher of those."], "run_times": ["a search for a fragment's poses with the learned potential PET-MAD (153 atoms): 1,947 s on 16 vCPUs (AMD EPYC).", "a search for a step's saddles with the learned potential PET-MAD (153 atoms): 2,325 s on 16 vCPUs (Intel Xeon).", "rev-vdW-DF2 search for a saddle and its ends in our DFT code, with the learned potential PET-MAD choosing the steps, 2 runs (153 atoms): 356 to 4,394 s each on 16 vCPUs (AMD EPYC, Intel Xeon).", "rev-vdW-DF2 relaxation of a slab in our DFT code (112 atoms): 39 s on 16 vCPUs (AMD EPYC).", "rev-vdW-DF2 single point on a slab in our DFT code, with a search for lower electronic states, 3 runs (112 to 153 atoms): 28 to 1,038 s each on 16 vCPUs (AMD EPYC, Intel Xeon).", "r²SCAN+rVV10 single point on a slab in our DFT code, with a search for lower electronic states, 2 runs (112 to 153 atoms): 76 to 126 s each on 16 vCPUs (AMD EPYC).", "optB88-vdW single point on a slab in our DFT code, with a search for lower electronic states, 2 runs (112 to 153 atoms): 32 to 60 s each on 16 vCPUs (AMD EPYC).", "RPBE single point on a slab in our DFT code, with a search for lower electronic states, 2 runs (112 to 153 atoms): 31 to 45 s each on 16 vCPUs (AMD EPYC).", "searches for saddles and their ends with a learned potential, and not DFT (153 atoms): 23 s on one shared H100.", "rev-vdW-DF2 force constants of an adsorbate by finite differences in our DFT code, 7 runs (153 atoms): 621 to 2,967 s each on 16 vCPUs (AMD EPYC, Intel Xeon)."]}